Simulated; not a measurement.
{"formula": "TmTaO4", "space_group": "P2/c", "property": "electronic permittivity and Born charges", "method": {"name": "HSE06 perturbation theory, with the ions held, on the structure from r²SCAN", "program": "our DFT code", "known_error": "In our tests of HSE06 on 19 crystals without moments, the electronic permittivity was typically 2% from the measured one, and at worst 35% too low, but no tested crystal had 4f in the core."}, "notes": ["The indices and the reflectance, at normal incidence, hold well below the gap and above the vibrations, and the polarisability is by Clausius and Mossotti's relation. A single permittivity is a mean over directions, and the single index and the reflectance follow from the mean electronic permittivity. The principal indices are listed lowest first, and the birefringence is their spread.", "Tensors have x along a and y in the plane of a and b, and a Born tensor is that of the atom at its site's listed position, with a row for each direction of the field. An element's sites are numbered in the structure's order.", "The structure's stability wasn't tested in HSE06.", "The values leave out spin–orbit coupling.", "The remaining notes are on the crystal's structure and ground state.", "Tm is calculated as trivalent, with its 4f electrons held in the core, so their moment and levels are left out. Its PAW file is pslibrary's, regenerated with an added f projector that was set by agreement with VASP.", "Tm's empty 4f level may really lie below the conduction band, and narrow the gap.", "The gap in r²SCAN is usually too narrow, unless a real 4f level lies inside it.", "The ground state's values with spin–orbit coupling are our DFT code's without it, plus the changes that VASP finds in r²SCAN, since our DFT code can't add it with our PAW files that hold 4f electrons in the core."], "structure": {"cell": {"a": 5.058, "b": 5.388, "c": 5.244, "beta": 96.21}, "sites": [["Tm", "2e", 0, 0.2339, 0.25], ["Ta", "2f", 0.5, 0.6988, 0.25], ["O", "4g", 0.2485, 0.0793, 0.5942], ["O", "4g", 0.2647, 0.437, 0.9923]], "relaxed_in": "r²SCAN", "starting_structure": "a calculated one from the Materials Project"}, "values": {"electronic_permittivity": 4.12, "refractive_index": 2.03, "principal_refractive_indices": [1.999, 2.01, 2.077], "birefringence": 0.077, "reflectance_below_the_gap": 0.115, "electronic_polarisability_Å3_per_formula_unit": 8.64, "electronic_permittivity_tensor": [[4.22, 0, 0.14], [0, 4.04, 0], [0.14, 0, 4.09]], "born_charges_e": [{"site": "Tm", "mean": 4.12, "tensor": [[4.56, 0, 0.12], [0, 3.8, 0], [0.15, 0, 4.01]]}, {"site": "Ta", "mean": 5.55, "tensor": [[5.54, 0, 0.38], [0, 5.6, 0], [0.44, 0, 5.51]]}, {"site": "O1", "mean": -2.44, "tensor": [[-2.56, -1.0, -0.8], [-1.09, -2.57, -0.33], [-0.88, -0.31, -2.18]]}, {"site": "O2", "mean": -2.4, "tensor": [[-2.49, 0.09, 0.55], [0.03, -2.12, -0.51], [0.58, -0.49, -2.58]]}]}, "ground_state": {"method": "r²SCAN", "program": "our DFT code", "energy_above_hull_meV_per_atom": 0, "magnetic_order_without_4f_moments": "none"}, "notes_on_the_results": {"notes": ["The field's first k-mesh was too coarse, so HSE06's response is from a finer one."]}, "run_times": {"this_property": ["Our DFT code, HSE06 single point (12 atoms, 3×3×3 k-mesh): 33 s on 16 vCPUs (AMD EPYC).", "Our DFT code, HSE06 DFPT permittivity and Born charges with their ground state, 2 runs (12 atoms): 4.5 min (3×3×3 k-mesh) and 6.2 min (72 k-points) on 16 vCPUs (AMD EPYC).", "Together these used 3.0 vCPU-hours."]}}